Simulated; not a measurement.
{"formula": "Zr4O5N2", "space_group": "P1", "property": "Bader charges", "method": {"name": "r²SCAN, with Bader's analysis of the density", "program": "our DFT code", "known_error": "In our tests on over 100 crystals, our DFT code's and VASP's mean charges of an element differed by 0.01 e in the median, and by about 0.3 e at most, in perchlorates, where our DFT code's match a calculation with all the electrons."}, "notes": ["Sites are numbered by element in the order of the structure's list, and are given only where an element's atoms differ by 0.05 e or more.", "A Bader charge is not an oxidation state: in a salt it's usually smaller, and in an alloy it also counts how the atoms share the space.", "Our own script averages the atoms' charges, and gives any maximum of the density on a bond between two like atoms of a non-metal or metalloid to those atoms.", "The remaining notes are on the crystal's structure and ground state.", "The gap in r²SCAN is typically 20 to 30% too narrow, by our tests."], "values": {"mean_charges_e": {"Zr": 2.58, "O": -1.36, "N": -1.75}, "charges_of_unlike_sites_e": {"Zr1": 2.6, "Zr2": 2.63, "Zr3": 2.59, "Zr4": 2.61, "Zr5": 2.55, "Zr6": 2.56, "Zr7": 2.61, "Zr8": 2.6, "Zr9": 2.59, "Zr10": 2.56, "Zr11": 2.57, "Zr12": 2.56, "Zr13": 2.49, "Zr14": 2.57, "Zr15": 2.59, "Zr16": 2.65, "O1": -1.41, "O2": -1.34, "O3": -1.38, "O4": -1.38, "O5": -1.34, "O6": -1.38, "O7": -1.38, "O8": -1.34, "O9": -1.33, "O10": -1.39, "O11": -1.36, "O12": -1.34, "O13": -1.34, "O14": -1.38, "O15": -1.37, "O16": -1.39, "O17": -1.33, "O18": -1.39, "O19": -1.34, "O20": -1.38, "N1": -1.73, "N2": -1.79, "N3": -1.74, "N4": -1.79, "N5": -1.73, "N6": -1.73, "N7": -1.78, "N8": -1.73}, "mean_basin_volumes_Å3": {"Zr": 10.3, "O": 12.1, "N": 15.0}}, "structure": {"cell": {"a": 8.804, "b": 8.804, "c": 8.815, "alpha": 109.39, "beta": 109.39, "gamma": 109.56}, "sites": [["Zr", "1a", 0, 0, 0], ["Zr", "1a", 0.0015, 0.7685, 0.2519], ["Zr", "1a", 0.0281, 0.4878, 0.5382], ["Zr", "1a", 0.0568, 0.2993, 0.833], ["Zr", "1a", 0.2488, 0.252, 0.5391], ["Zr", "1a", 0.273, 0.5584, 0.3076], ["Zr", "1a", 0.288, 0.7914, 0.0393], ["Zr", "1a", 0.2989, 0.0612, 0.8347], ["Zr", "1a", 0.4873, 0.0309, 0.5381], ["Zr", "1a", 0.503, 0.788, 0.7694], ["Zr", "1a", 0.5379, 0.5461, 0.0834], ["Zr", "1a", 0.5554, 0.2745, 0.3045], ["Zr", "1a", 0.7394, 0.7427, 0.5331], ["Zr", "1a", 0.7599, 0.9974, 0.2457], ["Zr", "1a", 0.7865, 0.5085, 0.7643], ["Zr", "1a", 0.7923, 0.2803, 0.0394], ["O", "1a", 0.0018, 0.0041, 0.7553], ["O", "1a", 0.0117, 0.7609, 0.0137], ["O", "1a", 0.0175, 0.5569, 0.3073], ["O", "1a", 0.0358, 0.0388, 0.268], ["O", "1a", 0.0531, 0.5257, 0.801], ["O", "1a", 0.2237, 0.9879, 0.5374], ["O", "1a", 0.2444, 0.7843, 0.7572], ["O", "1a", 0.2617, 0.7941, 0.2789], ["O", "1a", 0.2911, 0.5468, 0.068], ["O", "1a", 0.3023, 0.3037, 0.8093], ["O", "1a", 0.4898, 0.4929, 0.3008], ["O", "1a", 0.5225, 0.0547, 0.8013], ["O", "1a", 0.55, 0.2985, 0.0689], ["O", "1a", 0.5597, 0.0277, 0.3173], ["O", "1a", 0.7324, 0.7338, 0.7791], ["O", "1a", 0.748, 0.5191, 0.0041], ["O", "1a", 0.7624, 0.018, 0.0095], ["O", "1a", 0.7844, 0.2536, 0.7666], ["O", "1a", 0.7914, 0.261, 0.2778], ["O", "1a", 0.9879, 0.2282, 0.5414], ["N", "1a", 0.0494, 0.2828, 0.0686], ["N", "1a", 0.28, 0.4998, 0.5374], ["N", "1a", 0.2821, 0.049, 0.0668], ["N", "1a", 0.4986, 0.2853, 0.5411], ["N", "1a", 0.5146, 0.7539, 0.0061], ["N", "1a", 0.5351, 0.81, 0.5394], ["N", "1a", 0.7858, 0.7855, 0.32], ["N", "1a", 0.8061, 0.535, 0.5391]], "relaxed_in": "r²SCAN", "starting_structure": "a calculated one from the Materials Project"}, "ground_state": {"method": "r²SCAN", "program": "our DFT code", "energy_above_hull_meV_per_atom": 16, "magnetic_order": "none"}, "notes_on_the_results": {"notes": ["The remaining notes are on the crystal's structure and ground state.", "Another structure of this formula, one from the Materials Project in space group I4cm, lies 15 meV per atom below the crystal."]}, "run_times": {"this_property": ["Our DFT code, r²SCAN single point with Bader charges (44 atoms, 96 k-points): 49 s on 16 vCPUs (AMD EPYC)."]}}